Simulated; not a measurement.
{"formula": "La6Mg23P", "space_group": "Fm-3m", "property": "electron–phonon coupling and superconductivity", "method": {"name": "Harmonic phonons and their coupling to the electrons by linear response in r²SCAN, without spin–orbit coupling, and then the isotropic Eliashberg equations, with an assumed μ* of 0.13, the conventional value (arXiv:cond-mat/9604124), which we take at the phonons' root mean square energy", "program": "dft", "known_error": "In our tests on 39 superconductors it gave 0.3 to 5.5 times the measured transition temperature, and typically 1.3 times, on 20 its λ was typically 1.5 times the value inferred from experiment, and a few metals that hardly superconduct, or don't, got transitions of up to 12 K."}, "notes": ["The mesh of phonons stands for a supercell 15 Å wide. The electrons' smearing of 0.4 eV, with which the phonons were calculated, can hide a weak charge-density wave. For the sums over the Fermi surface, the phonons and their coupling were interpolated onto a much denser mesh.", "Our own script gets the gap at 0 K, which is Δ and not 2Δ, from the isotropic transition by Mitrović's fit, the coherence length from that gap, and the penetration depth from λ and the plasma energy, as means over directions for a crystal without defects."], "caution": "Some of these results are doubtful; see the notes after them.", "values": {"electron_phonon_coupling_lambda": 0.5, "lambda_by_the_element_that_moves": {"La": 0.24, "Mg": 0.24, "P": 0.01}, "three_lowest_branches_share_of_lambda_percent": 28, "most_strongly_coupled_share_of_the_zone_that_gives_half_of_lambda_percent": 48, "superconducting_temperature_K": 0.79, "superconducting_temperature_at_other_mu_star_K": {"0.10": 1.4, "0.16": 0.4}, "superconducting_temperature_anisotropic_K": 0.81, "superconducting_temperature_by_mcmillans_formula_K": 0.96, "superconducting_temperature_by_allen_and_dynes_formula_K": 0.99, "superconducting_gap_meV": 0.12, "london_penetration_depth_nm": 110, "coherence_length_nm": 260, "sommerfeld_coefficient_with_phonon_enhancement_mJ_per_K2_per_mol_of_formula_units": 99, "states_of_both_spins_at_fermi_level_per_eV_per_atom": 0.94, "plasma_energy_eV": 2.2, "root_mean_square_fermi_speed_1e6_m_per_s": 0.22, "coupling_weighted_logarithmic_mean_phonon_energy_meV": 12, "coupling_weighted_root_mean_square_phonon_energy_meV": 17, "lambda_times_mean_square_phonon_energy_meV2": 140, "phonon_energy_below_which_half_of_lambda_lies_meV": 11, "highest_phonon_energy_meV": 37}, "structure": {"cell": {"a": 14.628}, "sites": [["La", "24e", 0.2979, 0, 0], ["Mg", "4a", 0, 0, 0], ["Mg", "24d", 0, 0.25, 0.25], ["Mg", "32f", 0.1221, 0.1221, 0.1221], ["Mg", "32f", 0.3272, 0.3272, 0.3272], ["P", "4b", 0.5, 0.5, 0.5]], "relaxed_in": "r²SCAN", "starting_structure": "a measured one from the Crystallography Open Database"}, "ground_state": {"method": "r²SCAN", "program": "dft", "energy_above_hull_meV_per_atom": 0, "magnetic_order": "none"}, "notes_on_the_results": {"notes": ["The density of states is averaged over much less than 0.1 eV, and a mean over that range differs from it.", "The anisotropic transition temperature is from equations that let the gap vary over the Fermi surface, and follow the density of states away from the Fermi level. At a quarter of that temperature, the middle 90% of the states at the Fermi level have gaps of 0.095 to 0.139 meV, a spread of 36% of their mean. With a transition under 1 K, that spread is unsure, and isn't among the values.", "With an eighth of the points on the mesh for the Fermi surface, λ comes out 13% lower, and the transition 0.5 K lower. That is usually mostly the coarser mesh's own error, and no error bar. The density of states on the mesh for the Fermi surface is 4% below the converged one, so λ is probably about as much too low. The figure that is given for the states at the Fermi level is the converged one, and not the mesh's. The phonons' own mesh wasn't refined. At q = (0.5, 0.5, 0.5) in the reciprocal axes of the cell that is given, where a distortion would double the primitive cell, the phonons are merely interpolated, so an instability there could be missed.", "The Fermi level lies on a narrow peak, where the density of states is 61% above its mean over about 0.2 eV either way. The smeared phonons don't feel that peak, and scattering would wash it out, so λ may be too high."]}, "run_times": {"this_property": ["r²SCAN single point (30 atoms, 16 k-points): 13 s on 4 vCPUs (AMD EPYC).", "r²SCAN single point (30 atoms, 5×5×5 k-mesh): 10 s on 16 vCPUs (AMD EPYC).", "r²SCAN relaxation (30 atoms, 4×4×4 k-mesh, 2 steps): 10 s on 16 vCPUs (AMD EPYC).", "r²SCAN DFPT electron–phonon coupling with its ground state, Boltzmann resistivity and Eliashberg equations (30 atoms, 32 k-points, 4-point q-mesh, 864-point fine k- and q-mesh): 9.4 h on 60 vCPUs (AMD EPYC).", "Together these used 566 vCPU-hours."]}}